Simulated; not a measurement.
{"title": "On ScF₃(100) at its fivefold site, one Sc atom takes 3 OCH₃ in exchange for the surface's halide", "sort": "ligand exchange", "process": "A model of a step in thermal atomic layer etching. Materials and reagents are varied systematically, so this pair needn't be a known or workable etch.", "surface": "ScF₃(100) at its fivefold site. The reacting atom is one of the top Sc atoms, chosen for its low coordination. It starts with 5 F as neighbours, of which no F is terminal.", "notation": "Each energy is that of its equation's right side less the left, so it's negative where energy is released. What isn't in square brackets is a gas.", "series": [{"series": "On fluorides and fluorinated surfaces, a metal atom takes 3 OCH₃ in exchange for the surface's halide", "what_changes": "the surface", "here": "ScF₃(100) at its fivefold site"}, {"series": "On ScF₃(100) at its fivefold site, one Sc atom takes 3 of an anionic ligand in exchange for the surface's halide", "what_changes": "the ligand", "here": "OCH₃"}, {"series": "On ScF₃(100) at its fivefold site, one Sc atom takes one OCH₃ after another", "what_changes": "their number", "here": 3}, {"series": "On fluorides and fluorinated surfaces, a metal atom takes as many OCH₃ as its valence", "what_changes": "the surface", "here": "ScF₃(100) at its fivefold site"}], "method": {"slab": "The slab was cut from the crystal, at r²SCAN+rVV10's lattice, as a stoichiometric and nonpolar one whose ending the learned potential PET-MAD chose. Both its sides were relaxed in r²SCAN+rVV10 before its lowest atoms were held. For this record DFT relaxed all but the 35 held atoms of the slab's 120 (Sc₃₀F₉₀), in a periodic cell of 12.72 by 12.72 Å at 90° (1.62 nm²) that is 32.5 Å high.", "dft": "Plane-wave PAW DFT in our DFT code, with a cutoff of 570 eV (around which the plane waves fade out), the Γ point alone, Gaussian smearing of 0.02 eV and a dipole correction. Each gas is one molecule in a box, at the same cutoff. Structures were converged on r²SCAN+rVV10's own forces, to 0.03 eV/Å unless a doubt says otherwise, by our optimiser, in which a learned potential only chooses the next point. Each energy is then a single point with a search for lower electronic states, magnetic ones included. The values in HSE06-D3(BJ), rev-vdW-DF2, RPBE and ωB97M-V are such single points on r²SCAN+rVV10's structures, and not those methods' own minima or saddles. RPBE has no dispersion term, so can put a state that dispersion binds, as it does a large adsorbed molecule, far too high.", "search": "Each changed surface was searched with the potential PET-MAD-S 1.6, learned from r²SCAN without spin, with D3(BJ) added, in 432 to 528 relaxations from random starts, short hot dynamics, ligands placed anew and hops of anions. Only forms in which every ligand is whole and bonded to the reacting atom, and no other metal atom has moved by over 1.6 Å, were counted. Those counts include a deeper search, from new starts and with more moves of anions, for the surface with 2 OCH₃ on its Sc atom and 2 F fewer, the surface with 3 OCH₃ on its Sc atom and 3 F fewer and the surface without its Sc atom and 3 F. The vacancy was also searched without the limit on moves. More starts were then made from these states' forms and their relatives' (with other ligands, or more or fewer, on this slab or a like one), and most were first relaxed and ranked with a second learned potential. Such a start led DFT to the given form of [the surface without its Sc atom and 3 F] and [the surface without its Sc atom and 3 F, with its other metal atoms free to change sites]. This record's counts and times leave out that ranking, and the starts that weren't kept. Molecules' shapes and spins were searched with the learned potential OrbMol-v2. DFT relaxed the lowest one or few of each, and its own lowest is given. A lower form may exist.", "crystal": "The bulk crystal is ScF₃ in the space group Pm-3m, relaxed in r²SCAN+rVV10, with a 5×5×5 mesh of k-points."}, "known_errors": ["This sort missed our check against the temperatures at which chlorosilanes and TiCl₄ begin to etch fluoride powders, which tests only an order. Over 17 cases, the energy of an atom's whole removal from one flat face in r²SCAN+rVV10 put 28 of 38 like pairs (74%) in the measured order, where the mark was 75% and chance gives 50%. Those cases rest on seven slabs, and no other ligand or sort of surface was tested.", "A search with twice the effort and another seed led DFT to a form of one of the changed surfaces over 0.1 eV lower in 11 of 46 repeated cases (by up to 1.33 eV). Those repeats were made without any deeper search. On halides, slabs with 1.5 to 2.1 times the atoms changed 12 cases' energies by 0.076 eV on average (2.1% of their mean size), and by at most 0.22. VASP, on the same structures and where it found the same total moments, changed 26 cases' energies by 0.035 eV on average (1.3% of their mean size), and by at most 0.18. A finer k-mesh changed 24 cases' energies by 0.007 eV on average (0.2% of their mean size), and by at most 0.08.", "With two or more ligands on the atom, one search alone can miss a far lower form. ", "Molecules and crystals passed our check of the changes between like cases, against measured or tabulated enthalpies, which include the vibrations that these energies lack. r²SCAN+rVV10's mean errors, with their shares of the enthalpies' mean size, were 0.17 eV (5%) for 19 sublimations of halides, 0.10 eV (9%) for 13 gaseous dimers and adducts, 0.31 eV (33%) for 9 gas reactions that each exchange two to four F for Cl (half of it from InF₃ alone) and 0.33 eV (35%) for 4 reactions that form gaseous acetylacetonates. In the first two groups its values mostly lie above the enthalpies. On r²SCAN+rVV10's structures the four shares were 4, 8, 50 and 52% in HSE06-D3(BJ); 11, 10, 39 and 46% in rev-vdW-DF2; 43, 42, 41 and 53% in RPBE; 4, 5, 35 and 24% in ωB97M-V.", "Energies are electronic ones, extrapolated to no smearing, with no zero-point, thermal or entropy terms and no spin–orbit coupling. They hold for this slab and coverage, and the slab's size wasn't varied for this case.", "These are differences between minima. No barrier was calculated, nor any decomposition of the ligands, and each gas is the one written molecule, though some would condense or form larger ones."], "doubts": ["Some of these results are doubtful; see the notes after them."], "values": [{"quantity": "energy to take up the last ligand from its acid", "definition": "[the surface with 2 OCH₃ on its Sc atom and 2 F fewer] + CH₃OH → [the surface with 3 OCH₃ on its Sc atom and 3 F fewer] + HF", "eV": {"r²SCAN+rVV10": 0.77, "HSE06-D3(BJ)": 0.92, "rev-vdW-DF2": 0.83, "RPBE": 1.37, "ωB97M-V": 0.75}, "agreement": "The 4 methods with dispersion agree on the sign, and span 0.17 eV, or 22% of r²SCAN+rVV10's value. RPBE, without dispersion, has the same sign as r²SCAN+rVV10."}, {"quantity": "energy for the atom to leave with its ligands", "definition": "[the surface with 3 OCH₃ on its Sc atom and 3 F fewer] → [the surface without its Sc atom and 3 F] + Sc(OCH₃)₃", "eV": {"r²SCAN+rVV10": 5.03, "HSE06-D3(BJ)": 5.15, "rev-vdW-DF2": 4.61, "RPBE": 3.33, "ωB97M-V": 5.11}, "agreement": "The 4 methods with dispersion agree on the sign, and span 0.54 eV, or 11% of r²SCAN+rVV10's value. RPBE, without dispersion, has the same sign as r²SCAN+rVV10."}, {"quantity": "energy for the atom to leave as its plain halide", "definition": "[the starting surface] → [the surface without its Sc atom and 3 F] + ScF₃", "eV": {"r²SCAN+rVV10": 5.04, "HSE06-D3(BJ)": 5.53, "rev-vdW-DF2": 4.78, "RPBE": 4.57, "ωB97M-V": 5.09}, "agreement": "The 4 methods with dispersion agree on the sign, and span 0.75 eV, or 15% of r²SCAN+rVV10's value. RPBE, without dispersion, has the same sign as r²SCAN+rVV10."}, {"quantity": "energy of the whole removal from this site", "definition": "[the starting surface] + 3 CH₃OH → [the surface without its Sc atom and 3 F] + Sc(OCH₃)₃ + 3 HF", "eV": {"r²SCAN+rVV10": 6.66, "HSE06-D3(BJ)": 7.04, "rev-vdW-DF2": 6.32, "RPBE": 6.29, "ωB97M-V": 6.68}, "agreement": "The 4 methods with dispersion agree on the sign, and span 0.72 eV, or 11% of r²SCAN+rVV10's value. RPBE, without dispersion, has the same sign as r²SCAN+rVV10."}, {"quantity": "energy of the vacancy's healing", "definition": "[the surface without its Sc atom and 3 F] → [the surface without its Sc atom and 3 F, with its other metal atoms free to change sites]", "eV": {"r²SCAN+rVV10": -0.47, "HSE06-D3(BJ)": -0.46, "rev-vdW-DF2": -0.44, "ωB97M-V": -0.5}}, {"quantity": "energy of the whole removal from the bulk crystal", "definition": "[one Sc atom's share of the bulk crystal] + 3 CH₃OH → Sc(OCH₃)₃ + 3 HF", "eV": {"r²SCAN+rVV10": 5.38, "HSE06-D3(BJ)": 5.21, "rev-vdW-DF2": 4.81, "RPBE": 4.2, "ωB97M-V": 5.38}, "agreement": "The 4 methods with dispersion agree on the sign, and span 0.57 eV, or 11% of r²SCAN+rVV10's value. RPBE, without dispersion, has the same sign as r²SCAN+rVV10."}, {"quantity": "energy to take up the last ligand from another reagent", "definition": "[the surface with 2 OCH₃ on its Sc atom and 2 F fewer] + Si(CH₃)₃(OCH₃) → [the surface with 3 OCH₃ on its Sc atom and 3 F fewer] + SiF(CH₃)₃", "eV": {"r²SCAN+rVV10": 0.23, "HSE06-D3(BJ)": 0.41, "rev-vdW-DF2": 0.33, "RPBE": 0.76, "ωB97M-V": 0.23}, "agreement": "The 4 methods with dispersion agree on the sign, and span 0.18 eV, or 78% of r²SCAN+rVV10's value. RPBE, without dispersion, has the same sign as r²SCAN+rVV10."}, {"quantity": "energy of the whole removal from this site by that reagent", "definition": "[the starting surface] + 3 Si(CH₃)₃(OCH₃) → [the surface without its Sc atom and 3 F] + Sc(OCH₃)₃ + 3 SiF(CH₃)₃", "eV": {"r²SCAN+rVV10": 5.02, "HSE06-D3(BJ)": 5.52, "rev-vdW-DF2": 4.81, "RPBE": 4.44, "ωB97M-V": 5.13}, "agreement": "The 4 methods with dispersion agree on the sign, and span 0.71 eV, or 14% of r²SCAN+rVV10's value. RPBE, without dispersion, has the same sign as r²SCAN+rVV10."}], "notes": ["In the search for the surface with 3 OCH₃ on its Sc atom and 3 F fewer, the learned potential met a form 0.36 eV below its own lowest, in which a ligand was no longer bonded to the reacting atom, and which DFT didn't calculate. That form was passed over, so the state may be metastable.", "The energies of leaving and removal are to the vacancy at the atom's own site. Adding the energy of healing gives them once its neighbours have moved. The healed form includes a wider rearrangement of the slab."], "states": {"about": "All of these are r²SCAN+rVV10's, unless a key names another method. An atom's number is its place in the cell, and a bonded neighbour is any atom within about 1.3 times the sum of the covalent radii. A slab's gap and edges are those of the whole thin slab at its k-points, surface states and underside included, so they aren't the material's own. Where a molecule has no bound empty level, its LUMO is a state of its box. The dipole is the whole cell's, and is positive where its positive end is on top. Numbers differ from state to state. Positions are those of the reacting atom, its ligands and their bonded neighbours, or of the atoms around a vacancy, with the vacuum along +z.", "each": [{"state": "the starting surface", "formula": "Sc₃₀F₉₀", "bonded_neighbours_Å": {"Sc23": "F70 1.92, F97 1.98, F98 1.99, F99 1.99, F92 1.99"}, "bonds_that_tie_it_to_the_surface_Å": {"Sc23": [1.92, 1.98, 1.99, 1.99, 1.99]}, "bader_charges_e": {"Sc23": 2.27}, "gap_eV": {"r²SCAN+rVV10": 5.96, "HSE06-D3(BJ)": 7.66}, "band_edges_from_the_vacuum_eV": {"r²SCAN+rVV10": {"highest_filled": -10.08, "lowest_empty": -4.12}, "HSE06-D3(BJ)": {"highest_filled": -11.18, "lowest_empty": -3.52}}, "dipole_e_Å": 0.01, "positions_Å": "Sc23 8.91 1.27 15.91; F70 8.82 1.41 13.99; F92 10.78 0.63 16.08; F97 9.55 3.12 16.28; F98 7.06 1.87 16.30; F99 8.31 -0.61 16.11"}, {"state": "the surface with 2 OCH₃ on its Sc atom and 2 F fewer", "formula": "Sc₃₀C₂H₆O₂F₈₈", "other_starts_relaxed_by_dft_lie_higher_by_eV": [0.04, 0.12, 0.12], "bonded_neighbours_Å": {"Sc23": "F70 2.00, F98 2.05, F92 2.09, F97 2.14, O124 2.05, O119 2.19, C125 2.71"}, "bonds_that_tie_it_to_the_surface_Å": {"Sc23": [2.0, 2.05, 2.09, 2.14]}, "ligands'_bonds_to_metal_atoms_Å": ["OCH₃: O119–Sc23 2.19, O119–Sc30 2.05", "OCH₃: O124–Sc22 2.10, O124–Sc23 2.05"], "rise_from_its_starting_place_Å": 0.0, "bader_charges_e": {"Sc23": 2.22, "O119": -1.23, "O124": -1.22, "sum over the ligands": -1.3}, "gap_eV": {"r²SCAN+rVV10": 4.37, "HSE06-D3(BJ)": 5.84}, "dipole_e_Å": 0.69}, {"state": "the surface with 3 OCH₃ on its Sc atom and 3 F fewer", "formula": "Sc₃₀C₃H₉O₃F₈₇", "other_starts_relaxed_by_dft_lie_higher_by_eV": [0.01, 0.01, 0.02], "bonded_neighbours_Å": {"Sc23": "F70 2.00, F97 2.04, F92 2.12, O128 2.14, O118 2.14, O123 2.23, C129 2.68"}, "bonds_that_tie_it_to_the_surface_Å": {"Sc23": [2.0, 2.04, 2.12]}, "ligands'_bonds_to_metal_atoms_Å": ["OCH₃: O118–Sc22 2.04, O118–Sc23 2.14", "OCH₃: O123–Sc23 2.23, O123–Sc30 2.06", "OCH₃: O128–Sc23 2.14, O128–Sc26 2.15"], "rise_from_its_starting_place_Å": 0.02, "bader_charges_e": {"Sc23": 2.21, "O118": -1.21, "O123": -1.23, "O128": -1.21, "sum over the ligands": -1.99}, "gap_eV": {"r²SCAN+rVV10": 4.24, "HSE06-D3(BJ)": 5.74}, "band_edges_from_the_vacuum_eV": {"r²SCAN+rVV10": {"highest_filled": -7.09, "lowest_empty": -2.85}, "HSE06-D3(BJ)": {"highest_filled": -7.92, "lowest_empty": -2.18}}, "dipole_e_Å": 1.15, "positions_Å": "Sc22 10.02 5.17 16.00; Sc23 9.22 1.26 15.93; Sc26 5.27 2.58 16.30; Sc30 12.49 0.16 16.03; F70 8.70 1.60 14.02; F92 11.08 1.08 14.93; F97 8.58 -0.67 15.83; O118 9.69 3.24 16.59; C119 9.84 3.40 18.00; H120 10.51 2.63 18.39; H121 10.30 4.37 18.25; H122 8.87 3.37 18.50; O123 10.83 0.44 17.22; C124 10.69 -0.31 18.42; H125 11.64 -0.78 18.70; H126 9.93 -1.09 18.31; H127 10.39 0.35 19.25; O128 7.22 1.71 16.55; C129 7.33 1.07 17.82; H130 8.37 0.75 18.03; H131 6.73 0.16 17.87; H132 7.04 1.75 18.63"}, {"state": "CH₃OH", "formula": "CH₄O", "bonded_neighbours_Å": {"H1": "O2 0.96"}, "bader_charges_e": {"H1": 0.56, "O2": -1.11}}, {"state": "HF", "formula": "HF", "bonded_neighbours_Å": {"H1": "F2 0.92"}, "bader_charges_e": {"H1": 0.72, "F2": -0.72}}, {"state": "the surface without its Sc atom and 3 F", "formula": "Sc₂₉F₈₇", "other_starts_relaxed_by_dft_lie_higher_by_eV": [0.4, 0.5, 0.62, 0.79], "bonded_neighbours_Å": {"Sc13": "F39 1.91, F69 2.00, F68 2.00, F70 2.00, F61 2.01", "Sc25": "F100 1.99, F109 2.03, F77 2.04, F90 2.04, F99 2.08, F101 2.21", "Sc23": "F97 2.00, F108 2.01, F95 2.02, F71 2.03, F92 2.11, F96 2.16", "Sc24": "F74 1.98, F98 2.00, F94 2.00, F108 2.13, F97 2.13, F99 2.14", "Sc28": "F86 2.00, F105 2.01, F106 2.03, F89 2.04, F109 2.11, F100 2.14", "F95": "Sc23 2.02, Sc22 2.11", "F90": "Sc25 2.04, Sc29 2.09"}, "gap_eV": {"r²SCAN+rVV10": 5.6, "HSE06-D3(BJ)": 7.32}, "dipole_e_Å": 0.18, "positions_Å": "Sc13 8.92 1.25 11.89; Sc23 7.74 -3.77 15.88; Sc24 6.18 -6.68 15.83; Sc25 3.96 2.60 15.89; Sc28 1.01 4.07 15.81; F90 2.55 1.25 15.30; F95 9.05 -5.18 15.27"}, {"state": "Sc(OCH₃)₃", "formula": "ScC₃H₉O₃", "bonded_neighbours_Å": {"Sc1": "O12 1.88, O7 1.88, O2 1.88"}, "bader_charges_e": {"Sc1": 2.06, "O2": -1.28, "O7": -1.27, "O12": -1.28}, "homo_lumo_gap_eV": {"r²SCAN+rVV10": 4.1, "HSE06-D3(BJ)": 5.09}, "positions_Å": "Sc1 9.97 8.54 9.38; O2 8.43 7.69 10.05; C3 7.26 7.10 10.52; H4 7.12 6.11 10.06; H5 7.31 6.96 11.61; H6 6.38 7.71 10.29; O7 9.81 10.00 8.22; C8 9.72 11.08 7.35; H9 9.27 10.79 6.40; H10 9.11 11.88 7.78; H11 10.71 11.50 7.13; O12 11.67 7.93 9.90; C13 12.92 7.47 10.29; H14 12.86 6.93 11.24; H15 13.62 8.30 10.42; H16 13.34 6.79 9.54"}, {"state": "ScF₃", "formula": "ScF₃", "bonded_neighbours_Å": {"Sc1": "F3 1.84, F4 1.84, F2 1.84"}, "bader_charges_e": {"Sc1": 2.16, "F4": -0.72}}, {"state": "the surface without its Sc atom and 3 F, with its other metal atoms free to change sites", "formula": "Sc₂₉F₈₇", "other_starts_relaxed_by_dft_lie_higher_by_eV": [0.77, 0.79, 0.99, 1.0, 1.0, 1.1, 1.26], "bonded_neighbours_Å": {"Sc29": "F69 1.92, F96 1.96, F97 2.02, F91 2.02, F95 2.12", "F95": "Sc22 2.11, Sc29 2.12", "F69": "Sc29 1.92, Sc13 2.10", "F97": "Sc29 2.02, Sc23 2.17", "F96": "Sc29 1.96, Sc25 2.12", "F91": "Sc29 2.02, Sc26 2.12", "Sc26": "F81 1.95, F103 2.03, F104 2.04, F98 2.08, F109 2.09, F91 2.12", "Sc21": "F63 1.96, F105 2.04, F93 2.07, F107 2.10, F108 2.10, F92 2.10"}, "gap_eV": {"r²SCAN+rVV10": 5.53, "HSE06-D3(BJ)": 7.13}, "dipole_e_Å": 1.14}, {"state": "Si(CH₃)₃(OCH₃)", "formula": "SiC₄H₁₂O", "bonded_neighbours_Å": {"Si1": "O14 1.65, C6 1.86, C10 1.87, C2 1.87"}, "bader_charges_e": {"Si1": 3.05, "C10": -0.73, "O14": -1.42}}, {"state": "SiF(CH₃)₃", "formula": "SiC₃H₉F", "bonded_neighbours_Å": {"Si1": "F2 1.61, C11 1.86, C3 1.86, C7 1.86"}, "bader_charges_e": {"Si1": 3.06, "F2": -0.88, "C11": -0.75}}]}, "notes_on_the_results": {"doubts": ["In the surface without its Sc atom and 3 F, 3 atoms that lay over 6 Å from the site have moved by over 0.9 Å, so its energy includes a wider rearrangement, and may depend on the cell.", "Against the bulk crystal the vacancy costs 1.28 eV in r²SCAN+rVV10 but 1.83 in HSE06-D3(BJ), so its form may be peculiar to the former."]}, "run_times": ["r²SCAN+rVV10 relaxation in our DFT code, with the learned potential PET-MAD choosing the steps, 23 runs (116 to 132 atoms): 44 to 833 s each on 16 vCPUs (AMD EPYC, AMD EPYC 9755, Intel Xeon).", "r²SCAN+rVV10 single point in our DFT code, with a search for lower electronic states, 23 runs (116 to 132 atoms): 87 to 859 s each on 16 vCPUs (AMD EPYC, AMD EPYC 9755, Intel Xeon).", "search for low forms with the learned potential PET-MAD and D3(BJ), 7 runs (116 to 132 atoms): 1,046 to 3,930 s each on 16 vCPUs (AMD EPYC, Intel Xeon).", "search for low forms with the learned potential PET-MAD and D3(BJ), 3 runs (116 to 120 atoms): 1,536 to 3,007 s each on 32 vCPUs (AMD EPYC).", "rev-vdW-DF2 single point in our DFT code, with a search for lower electronic states, 5 runs (116 to 132 atoms): 55 to 152 s each on 16 vCPUs (AMD EPYC, AMD EPYC 9755, Intel Xeon).", "RPBE single point in our DFT code, with a search for lower electronic states, 5 runs (116 to 132 atoms): 38 to 95 s each on 16 vCPUs (AMD EPYC, AMD EPYC 9755).", "HSE06-D3(BJ) single point in our DFT code, with a search for lower electronic states, 5 runs (116 to 132 atoms): 18 to 26 s each on one H100.", "ωB97M-V single point in our DFT code, with a search for lower electronic states (120 atoms): 54 s on one H200.", "ωB97M-V single point in our DFT code, with a search for lower electronic states, 4 runs (116 to 132 atoms): 52 to 70 s each on one H100.", "search for a molecule's low forms with the learned potential OrbMol-v2, 6 runs (2 to 18 atoms): 9 to 52 s each on 8 vCPUs (AMD EPYC, Intel Xeon).", "r²SCAN+rVV10 relaxation of a molecule in our DFT code, with the learned potential OrbMol-v2 choosing the steps, 6 runs (2 to 18 atoms): 12 to 37 s each on 16 vCPUs (AMD EPYC).", "r²SCAN+rVV10 single point of a molecule in our DFT code, with a search for lower electronic states, 5 runs (2 to 18 atoms): 32 to 57 s each on 8 vCPUs (AMD EPYC).", "rev-vdW-DF2 single point of a molecule in our DFT code, with a search for lower electronic states, 5 runs (2 to 18 atoms): 18 to 36 s each on 8 vCPUs (AMD EPYC).", "RPBE single point of a molecule in our DFT code, with a search for lower electronic states, 5 runs (2 to 18 atoms): 9 to 18 s each on 8 vCPUs (AMD EPYC).", "HSE06-D3(BJ) single point of a molecule in our DFT code, with a search for lower electronic states, 4 runs (2 to 14 atoms): 19 to 38 s each on 8 vCPUs (AMD EPYC).", "ωB97M-V single point of a molecule in our DFT code, with a search for lower electronic states, 3 runs (2 to 6 atoms): 60 to 80 s each on 8 vCPUs (AMD EPYC).", "r²SCAN+rVV10 single point of a molecule in our DFT code, with a search for lower electronic states (16 atoms): 54 s on 16 vCPUs (AMD EPYC).", "rev-vdW-DF2 single point of a molecule in our DFT code, with a search for lower electronic states (16 atoms): 76 s on 16 vCPUs (Intel Xeon).", "RPBE single point of a molecule in our DFT code, with a search for lower electronic states (16 atoms): 47 s on 16 vCPUs (Intel Xeon).", "HSE06-D3(BJ) single point of a molecule in our DFT code, with a search for lower electronic states (16 atoms): 59 s on 16 vCPUs (AMD EPYC).", "ωB97M-V single point of a molecule in our DFT code, with a search for lower electronic states (16 atoms): 359 s on 16 vCPUs (Intel Xeon).", "HSE06-D3(BJ) single point of a molecule in our DFT code, with a search for lower electronic states (18 atoms): 10 s on one H200.", "ωB97M-V single point of a molecule in our DFT code, with a search for lower electronic states, 2 runs (14 to 18 atoms): 18 to 20 s each on one H200.", "a run of our DFT code that needed more memory (14 atoms): 55 s on 8 vCPUs (AMD EPYC).", "r²SCAN+rVV10 single point of the bulk crystal in our DFT code, with a search for lower electronic states (4 atoms): 5 s on 16 vCPUs (AMD EPYC).", "rev-vdW-DF2 single point of the bulk crystal in our DFT code, with a search for lower electronic states (4 atoms): 4 s on 16 vCPUs (AMD EPYC).", "RPBE single point of the bulk crystal in our DFT code, with a search for lower electronic states (4 atoms): 5 s on 16 vCPUs (AMD EPYC).", "HSE06-D3(BJ) single point of the bulk crystal in our DFT code, with a search for lower electronic states (4 atoms): 13 s on one H200.", "ωB97M-V single point of the bulk crystal in our DFT code, with a search for lower electronic states (4 atoms): 16 s on one H200."]}